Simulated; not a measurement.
{"formula": "LaOs4P12", "space_group": "Im-3", "property": "plasma frequency and Fermi velocity", "method": {"name": "r²SCAN", "program": "The DFT code and BoltzTraP2 26.3.1", "known_error": "In our tests on 28 metals, its plasma frequencies missed the measured ones by 13% in the median and were mostly too high, most of all in the magnets Fe and FeSn, at 1.7 and 2.6 times the measured."}, "notes": ["BoltzTraP2 interpolated the bands from 57 irreducible k-points. The sums over the Fermi surface are at 300 K, without spin–orbit coupling. The plasma frequency is Drude's, unscreened. All electrons are taken to have one mean free path λ, which isn't calculated. Correlations that make electrons heavier are left out."], "structure": {"cell": {"a": 8.111}, "sites": [["La", "2a", 0, 0, 0], ["Os", "8c", 0.25, 0.25, 0.25], ["P", "24g", 0, 0.1437, 0.3574]], "relaxed_in": "r²SCAN", "starting_structure": "a calculated one from the Materials Project"}, "values": {"plasma_frequency_eV": 1.71, "rms_fermi_velocity_1e5_m_per_s": 2.38, "resistivity_times_mean_free_path_1e-16_ohm_m2": 43.7}, "ground_state": {"method": "r²SCAN", "program": "dft", "energy_above_hull_meV_per_atom": 0, "magnetic_order": "none"}, "notes_on_the_results": {"notes": ["On their own k-mesh, these sums have 0.31 states per eV and atom at the Fermi level.", "The remaining notes are on the crystal's structure and ground state.", "The ground state's Fermi level lies about 1.2 eV below a gap of about 0.3 eV, with 1 hole between them for every 17 atoms."]}, "run_times": {"this_property": ["r²SCAN single point with band energies (17 atoms, 6×6×6 k-mesh, bands at 23 k-points): 17 s on 4 vCPUs (AMD EPYC).", "r²SCAN single point with band energies, 2 runs (17 atoms, 6×6×6 k-mesh): 13 s (bands at 57 k-points) and 25 s (bands at 320 k-points) on 16 vCPUs (AMD EPYC).", "BoltzTraP2, band interpolation and Boltzmann transport, 2 runs (17 atoms, 6 bands): 3 s (23 irreducible k-points) and 3 s (57 irreducible k-points) on 4 vCPUs (Intel Xeon).", "Together these used 12 vCPU-minutes."]}}